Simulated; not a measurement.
{"title": "On bare CoO(100), BF₃ converts the oxide: one Co atom leaves with F ligands, and the rest of the reagent stays", "sort": "conversion", "process": "A model of a step in thermal atomic layer etching. Materials and reagents are varied systematically, so this pair needn't be a known or workable etch.", "surface": "bare CoO(100). The reacting atom is one of the top Co atoms, chosen for its low coordination. It starts with 5 O as neighbours.", "notation": "Each energy is that of its equation's right side less the left, so it's negative where energy is released. What isn't in square brackets is a gas.", "series": [{"series": "On oxides, BF₃ converts the oxide: a metal atom leaves with F ligands, and the rest of the reagent stays", "what_changes": "the surface", "here": "bare CoO(100)"}, {"series": "On the (100) face of a rock-salt oxide, BF₃ converts the oxide: a metal atom leaves with F ligands, and the rest of the reagent stays", "what_changes": "the compound", "here": "CoO"}, {"series": "On bare CoO(100), a reagent converts the oxide: one Co atom leaves with F ligands, and the rest of the reagent stays", "what_changes": "the reagent", "here": "BF₃"}], "method": {"slab": "The slab was cut from the crystal, at r²SCAN+rVV10's lattice, as a stoichiometric and nonpolar one whose ending the learned potential PET-MAD chose. Both its sides were relaxed in r²SCAN+rVV10 before its lowest atoms were held. Its ions start in high spin, in an antiferromagnetic order. The searches for lower electronic states keep that order, and no Hubbard U is used. For this record DFT relaxed all but the 32 held atoms of the slab's 128 (Co₆₄O₆₄), in a periodic cell of 11.94 by 12.27 Å at 76° (1.42 nm²) that is 25 Å high.", "dft": "Plane-wave PAW DFT in our DFT code, with a cutoff of 570 eV (around which the plane waves fade out), the Γ point alone, Gaussian smearing of 0.02 eV and a dipole correction. Each gas is one molecule in a box, at the same cutoff. Structures were converged on r²SCAN+rVV10's own forces, to 0.03 eV/Å unless a doubt says otherwise, by our optimiser, in which a learned potential only chooses the next point. Each energy is then a single point with a search for lower electronic states, magnetic ones included. The values in HSE06-D3(BJ), rev-vdW-DF2 and RPBE are such single points on r²SCAN+rVV10's structures, and not those methods' own minima or saddles. RPBE has no dispersion term, so can put a state that dispersion binds, as it does a large adsorbed molecule, far too high.", "search": "Each changed surface was searched with the potential PET-MAD-S 1.6, learned from r²SCAN without spin, with D3(BJ) added, in 432 relaxations from random starts, short hot dynamics, ligands placed anew and hops of anions. That potential was shown Mg in place of Co. The lowest forms were then annealed and ranked again by a second learned potential, for further starts. Only forms in which every ligand is whole and bonded to some metal atom or the new centre, and no other metal atom has moved by over 1.6 Å, were counted. Those counts include a deeper search, from new starts and with more moves of anions, for the surface with 1 B in place of its Co atom, and 1 F adsorbed. Molecules' shapes and spins were searched with the learned potential OrbMol-v2. DFT relaxed the lowest one or few of each, and its own lowest is given. A lower form may exist."}, "known_errors": ["This sort of step hasn't been checked against measurements on surfaces.", "A search with twice the effort and another seed led DFT to a form of one of the changed surfaces over 0.1 eV lower in 11 of 46 repeated cases (by up to 1.33 eV). Those repeats were made without any deeper search. On halides, slabs with 1.5 to 2.1 times the atoms changed 12 cases' energies by 0.076 eV on average (2.1% of their mean size), and by at most 0.22. VASP, on the same structures and where it found the same total moments, changed 26 cases' energies by 0.035 eV on average (1.3% of their mean size), and by at most 0.18. A finer k-mesh changed 24 cases' energies by 0.007 eV on average (0.2% of their mean size), and by at most 0.08.", "With two or more ligands on the atom, one search alone can miss a far lower form. ", "Molecules and crystals passed our check of the changes between like cases, against measured or tabulated enthalpies, which include the vibrations that these energies lack. r²SCAN+rVV10's mean errors, with their shares of the enthalpies' mean size, were 0.17 eV (5%) for 19 sublimations of halides, 0.10 eV (9%) for 13 gaseous dimers and adducts, 0.31 eV (33%) for 9 gas reactions that each exchange two to four F for Cl (half of it from InF₃ alone) and 0.33 eV (35%) for 4 reactions that form gaseous acetylacetonates. In the first two groups its values mostly lie above the enthalpies. On r²SCAN+rVV10's structures the four shares were 4, 8, 50 and 52% in HSE06-D3(BJ); 11, 10, 39 and 46% in rev-vdW-DF2; 43, 42, 41 and 53% in RPBE; 4, 5, 35 and 24% in ωB97M-V.", "Energies are electronic ones, extrapolated to no smearing, with no zero-point, thermal or entropy terms and no spin–orbit coupling. They hold for this slab and coverage, and the slab's size wasn't varied for this case.", "These are differences between minima. No barrier was calculated, nor any decomposition of the ligands, and each gas is the one written molecule, though some would condense or form larger ones.", "A conversion counts from the free reagent and the bare surface, so it includes the binding of all that stays. The merely adsorbed reagent may lie far lower, so a negative value doesn't show that the oxide is etched."], "values": [{"quantity": "energy of the conversion", "definition": "[the starting surface] + BF₃ → [the surface with 1 B in place of its Co atom, and 1 F adsorbed] + CoF₂", "eV": {"r²SCAN+rVV10": 2.2, "HSE06-D3(BJ)": 2.42, "rev-vdW-DF2": 1.24, "RPBE": 1.08}, "agreement": "The 3 methods with dispersion agree on the sign, and span 1.18 eV, or 54% of r²SCAN+rVV10's value. RPBE, without dispersion, has the same sign as r²SCAN+rVV10."}], "notes": ["In rev-vdW-DF2 a slab has next to no gap where r²SCAN+rVV10 gives it one, so those values are less sure.", "HSE06-D3(BJ)'s values are less sure, since the program warned of the starting surface and the surface with 1 B in place of its Co atom, and 1 F adsorbed (dispersion reference change).", "D3's coefficients for Co switch near these structures, by a step of about 0.08 eV for each such atom, so HSE06-D3(BJ)'s values, and any that build on them, are less sure.", "RPBE's values are less sure, since the program warned of CoF₂ (changed orbitals)."], "states": {"about": "All of these are r²SCAN+rVV10's, unless a key names another method. An atom's number is its place in the cell, and a bonded neighbour is any atom within about 1.3 times the sum of the covalent radii. Atoms' moments are Hirshfeld's. A slab's gap and edges are those of the whole thin slab at its k-points, surface states and underside included, so they aren't the material's own. Where a molecule has no bound empty level, its LUMO is a state of its box. The dipole is the whole cell's, and is positive where its positive end is on top. Numbers differ from state to state. Positions are those of the reacting atom, its ligands and their bonded neighbours, or of the atoms around a vacancy, with the vacuum along +z.", "each": [{"state": "the starting surface", "formula": "Co₆₄O₆₄", "bonded_neighbours_Å": {"Co55": "O103 2.09, O106 2.09, O81 2.10, O108 2.12, O105 2.12"}, "bonds_that_tie_it_to_the_surface_Å": {"Co55": [2.09, 2.09, 2.1, 2.12, 2.12]}, "bader_charges_e": {"Co55": 1.3}, "moments_muB": {"cell": 0.0, "Co55": 2.58, "sizes on the other Co": "2.53 to 2.58"}, "gap_eV": {"r²SCAN+rVV10": 1.05, "HSE06-D3(BJ)": 3.11}, "band_edges_from_the_vacuum_eV": {"r²SCAN+rVV10": {"highest_filled": -4.02, "lowest_empty": -2.96}, "HSE06-D3(BJ)": {"highest_filled": -5.07, "lowest_empty": -1.96}}, "dipole_e_Å": -0.01, "positions_Å": "Co55 2.99 6.04 12.30; O81 2.99 5.98 10.21; O103 1.49 7.51 12.33; O105 1.49 4.53 12.33; O106 4.48 7.51 12.33; O108 4.48 4.53 12.33"}, {"state": "BF₃", "formula": "BF₃", "bonded_neighbours_Å": {"B1": "F3 1.31, F2 1.31, F4 1.31"}, "bader_charges_e": {"B1": 2.51, "F4": -0.84}}, {"state": "the surface with 1 B in place of its Co atom, and 1 F adsorbed", "formula": "Co₆₃BO₆₄F", "other_starts_relaxed_by_dft_lie_higher_by_eV": [0.26, 0.61], "bonded_neighbours_Å": {"B128": "F129 1.34, O105 1.37, O107 1.39"}, "bonds_that_tie_it_to_the_surface_Å": {"B128": [1.37, 1.39]}, "ligands'_bonds_to_metal_atoms_Å": ["F: F129–B128 1.34"], "bader_charges_e": {"B128": 2.44, "F129": -0.86}, "moments_muB": {"cell": -3.0, "B128": -0.01, "sizes on the other Co": "2.48 to 2.59"}, "gap_eV": {"r²SCAN+rVV10": 1.06, "HSE06-D3(BJ)": 3.1}, "band_edges_from_the_vacuum_eV": {"r²SCAN+rVV10": {"highest_filled": -4.29, "lowest_empty": -3.23}, "HSE06-D3(BJ)": {"highest_filled": -5.33, "lowest_empty": -2.23}}, "dipole_e_Å": -0.22, "positions_Å": "O105 4.56 6.94 12.49; O107 4.32 4.53 12.40; B128 4.01 5.77 12.95; F129 3.22 5.79 14.03"}, {"state": "CoF₂", "formula": "CoF₂", "other_starts_relaxed_by_dft_lie_higher_by_eV": [0.0], "bonded_neighbours_Å": {"Co1": "F3 1.71, F2 1.71"}, "bader_charges_e": {"Co1": 1.3, "F2": -0.65, "F3": -0.65}, "moments_muB": {"molecule": 3.0, "Co1": 2.65, "F2": 0.17, "F3": 0.17}, "homo_lumo_gap_eV": {"r²SCAN+rVV10": 1.39, "HSE06-D3(BJ)": 4.07}, "positions_Å": "Co1 8.00 8.00 8.00; F2 9.27 8.11 9.15; F3 6.74 7.90 6.85"}]}, "run_times": ["r²SCAN+rVV10 relaxation in our DFT code, with the learned potential PET-MAD choosing the steps, 4 runs (128 to 129 atoms): 1,036 to 4,025 s each on 16 vCPUs (AMD EPYC).", "r²SCAN+rVV10 single point in our DFT code, with a search for lower electronic states, 4 runs (128 to 129 atoms): 737 to 5,308 s each on 16 vCPUs (AMD EPYC, Intel Xeon).", "search for low forms with the learned potential PET-MAD and D3(BJ), 4 runs (129 atoms): 1,459 to 2,693 s each on 16 vCPUs (AMD EPYC).", "search for low forms with the learned potential PET-MAD and D3(BJ) (128 atoms): 2,340 s on 32 vCPUs (AMD EPYC).", "rev-vdW-DF2 single point in our DFT code, with a search for lower electronic states, 2 runs (128 to 129 atoms): 273 to 539 s each on 16 vCPUs (AMD EPYC, Intel Xeon 6975P-C).", "RPBE single point in our DFT code, with a search for lower electronic states, 2 runs (128 to 129 atoms): 609 to 866 s each on 16 vCPUs (AMD EPYC).", "HSE06-D3(BJ) single point in our DFT code, with a search for lower electronic states (128 atoms): 78 s on one H200.", "search for a molecule's low forms with the learned potential OrbMol-v2, 2 runs (3 to 4 atoms): 14 to 26 s each on 8 vCPUs (AMD EPYC).", "r²SCAN+rVV10 relaxation of a molecule in our DFT code, with the learned potential OrbMol-v2 choosing the steps, 3 runs (3 to 4 atoms): 15 to 204 s each on 16 vCPUs (AMD EPYC).", "r²SCAN+rVV10 single point of a molecule in our DFT code, with a search for lower electronic states, 3 runs (3 to 4 atoms): 28 to 192 s each on 8 vCPUs (AMD EPYC).", "rev-vdW-DF2 single point of a molecule in our DFT code, with a search for lower electronic states, 2 runs (3 to 4 atoms): 20 to 92 s each on 8 vCPUs (AMD EPYC).", "RPBE single point of a molecule in our DFT code, with a search for lower electronic states, 2 runs (3 to 4 atoms): 10 to 57 s each on 8 vCPUs (AMD EPYC).", "HSE06-D3(BJ) single point of a molecule in our DFT code, with a search for lower electronic states (4 atoms): 23 s on 8 vCPUs (AMD EPYC).", "ωB97M-V single point of a molecule in our DFT code, with a search for lower electronic states (4 atoms): 79 s on 8 vCPUs (AMD EPYC).", "anneals by molecular dynamics, and relaxations with a learned potential, and not DFT (129 atoms): 107 s on one shared H100.", "HSE06-D3(BJ) single point in our DFT code, with a search for lower electronic states (129 atoms): 138 s on one H100.", "HSE06-D3(BJ) single point of a molecule in our DFT code, with a search for lower electronic states (3 atoms): 25 s on one H200.", "ωB97M-V single point of a molecule in our DFT code, with a search for lower electronic states (3 atoms): 19 s on one H200."]}